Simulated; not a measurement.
{"formula": "ScRh3Ge2", "space_group": "P6_3/mmc", "property": "Bader charges", "method": {"name": "r²SCAN, with Bader's analysis of the density", "program": "our DFT code", "known_error": "In our tests on over 100 crystals, our DFT code's and VASP's mean charges of an element differed by 0.01 e in the median, and by about 0.3 e at most, in perchlorates, where our DFT code's match a calculation with all the electrons."}, "notes": ["Sites are numbered by element in the order of the structure's list, and are given only where an element's atoms differ by 0.05 e or more.", "A Bader charge is not an oxidation state: in a salt it's usually smaller, and in an alloy it also counts how the atoms share the space.", "Our own script averages the atoms' charges, and gives any maximum of the density on a bond between two like atoms of a non-metal or metalloid to those atoms.", "Electrons between the atoms, as in an electride, count as an atom's unless the density has a maximum there."], "structure": {"cell": {"a": 4.239, "c": 11.671}, "sites": [["Sc", "2b", 0, 0, 0.25], ["Rh", "2a", 0, 0, 0], ["Rh", "4f", "1/3", "2/3", 0.1238], ["Ge", "4f", "1/3", "2/3", 0.5949]], "relaxed_in": "r²SCAN", "starting_structure": "a calculated one from the Alexandria database"}, "values": {"mean_charges_e": {"Sc": 1.67, "Rh": -0.7, "Ge": 0.21}, "charges_of_unlike_sites_e": {"Rh1": -0.4, "Rh2": -0.85}, "mean_basin_volumes_Å3": {"Sc": 10.3, "Rh": 17.3, "Ge": 14.4}}, "ground_state": {"method": "r²SCAN", "program": "our DFT code", "energy_above_hull_meV_per_atom": 9, "magnetic_order": "none"}, "run_times": {"this_property": ["Our DFT code, r²SCAN single point with Bader charges (12 atoms, 720 k-points): 30 s on 4 vCPUs (AMD EPYC)."]}}